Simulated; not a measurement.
{"material": "amorphous Sn₅₆In₄₄ oxide", "family": "amorphous oxide semiconductors", "design": {"base": "In", "second": "Sn", "second_percent": 56, "third": null, "third_percent": 0, "fourth": null, "fourth_percent": 0}, "nominal_atomic_percent": {"In": 15.83, "O": 64.03, "Sn": 20.14}, "method": "One cell of this glass, which learned potentials quenched from the melt and DFT then relaxed. One cell's values scatter about the glass's. Springs kept the hot anions from pairing. So fast a quench leaves more disorder than a real glass has, and the composition may really crystallise or unmix. VASP then calculated the cells in r²SCAN+rVV10 at one k-point, without spin. A cell counts as relaxed if no force is over 0.15 eV/Å. A learned potential proposes how the ions follow a strain or a field, and directions in which it slides are pinned. That can leave one cell's modulus a fifth too high. The moduli are Voigt's averages, an upper bound. Neighbours are counted within 1.32 times the cation's usual distance to its three nearest anions, and their means are over the cations. The mean bond length averages each kind of bond's median. The formation energy is from the elements' crystals and molecules, whose runs had their own cutoff and k-meshes, with no correction. The electrons' responses are plain r²SCAN's. The spectrum is of independent electrons on a finer mesh, with the empty bands raised by HSE06's shift. Tauc's line is fitted where α is 30,000 to 200,000 per cm, and no gap is given where it ends well below the cells' lowest transitions. The index is at 633 nm, from ε∞ in a finite field, with that spectrum's dispersion.", "check_against_measurements": {"summary": "Against measurements on dense films and bulk glasses of oxides and oxynitrides, this method's mean error, and its root-mean-square error in a change, were: density 1% low and 5% (45 cases); Young's modulus 18% low and 21% (29 cases); index 1% high and 3% (34 cases); dielectric constant κ 3% low and 37% (76 cases); Tauc gap 13% low and 23% (31 cases, and 1 with no value). Over amorphous materials of all sorts, they were 1% high and 2% for 50 bond lengths, and 1% high and 13% for 53 coordination numbers. No formation energy or thermal conductivity was compared.", "properties": {"density": {"bar": "met", "least_change_taken_as_resolved": "12%"}, "Young's modulus": {"bar": "missed, with an error in a change of 21% (23% among films), against a bar of 11% and 64% for predicting no change", "least_change_taken_as_resolved": "26%"}, "refractive index": {"bar": "missed, with an error in a change of 4.1% among films, against a bar of 3.5% and 19% for predicting no change", "least_change_taken_as_resolved": "7%"}, "dielectric constant κ": {"bar": "missed, with an error in a change of 37% (45% among films), against a bar of 15% and 90% for predicting no change", "least_change_taken_as_resolved": "57%"}, "mean bond length": {"bar": "missed, with an error in a change of 2.7% among films, against a bar of 2% and 22% for predicting no change", "least_change_taken_as_resolved": "4%"}, "mean coordination number": {"bar": "missed, with an error in a change of 13% (15% among films), against a bar of 10% and 69% for predicting no change", "least_change_taken_as_resolved": "17%"}}}, "atoms_in_the_cell": {"In": 16, "O": 66, "Sn": 21}, "density_g_per_cm3": 6.771, "youngs_modulus_gpa": 141.72, "mean_coordination": 5.919, "mean_bond_length_angstrom": 2.112, "formation_energy_ev_per_atom": -1.774, "bulk_modulus_gpa": 121.161, "shear_modulus_gpa": 54.297, "failures": [], "structure_from_the_learned_potential": {"cubic_cell_side_angstrom": 10.991, "positions_angstrom": {"In": [[1.985, 9.268, 1.907], [10.024, 9.095, 8.082], [7.265, 7.458, 8.72], [8.313, 4.186, 3.809], [6.945, 9.576, 5.905], [4.561, 10.912, 10.523], [2.056, 8.787, 9.534], [4.38, 5.662, 9.563], [2.733, 2.111, 2.126], [8.814, 4.061, 8.98], [7.776, 5.503, 0.792], [3.146, 4.067, 4.613], [7.421, 0.755, 8.314], [8.257, 9.613, 0.268], [1.797, 3.632, 9.365], [6.514, 2.09, 5.514]], "O": [[7.836, 9.796, 2.396], [8.017, 0.406, 6.142], [8.981, 4.067, 1.911], [9.74, 5.237, 10.635], [8.072, 5.678, 7.924], [10.891, 3.776, 8.404], [8.859, 10.532, 9.257], [6.378, 6.675, 10.491], [4.197, 6.276, 4.94], [4.942, 1.087, 6.582], [4.176, 7.879, 9.477], [6.536, 8.017, 4.636], [6.865, 2.68, 7.486], [8.76, 7.557, 1.215], [1.25, 1.607, 9.643], [8.955, 2.018, 9.083], [7.406, 5.269, 5.407], [0.402, 1.72, 6.625], [1.679, 4.261, 0.444], [5.628, 8.139, 2.304], [0.473, 8.653, 3.231], [1.782, 4.61, 6.19], [7.125, 3.973, 10.521], [6.192, 9.529, 10.772], [7.186, 5.856, 2.737], [1.003, 8.308, 0.269], [10.063, 10.661, 0.674], [2.883, 2.487, 7.816], [4.293, 3.524, 9.966], [9.318, 2.846, 5.531], [4.373, 1.477, 0.953], [4.682, 9.364, 5.732], [9.248, 7.489, 4.289], [5.202, 4.794, 7.937], [3.673, 3.995, 2.508], [2.399, 5.546, 8.788], [3.5, 9.391, 0.468], [10.543, 5.81, 7.001], [5.949, 0.156, 4.233], [1.664, 5.305, 3.584], [7.099, 1.226, 0.874], [3.24, 1.873, 4.166], [5.708, 7.293, 7.279], [2.591, 8.167, 7.457], [0.211, 6.118, 1.688], [9.134, 1.043, 3.4], [10.369, 2.194, 0.543], [1.649, 0.344, 1.599], [3.961, 6.211, 0.515], [6.921, 2.62, 3.593], [6.33, 9.771, 7.954], [0.396, 7.543, 8.814], [4.939, 3.703, 5.68], [10.092, 5.118, 4.643], [0.571, 10.367, 8.826], [10.467, 9.996, 6.174], [5.66, 1.355, 9.414], [0.695, 2.767, 2.668], [0.429, 0.286, 4.096], [3.0, 7.451, 2.614], [3.374, 10.451, 8.769], [3.062, 9.711, 3.851], [9.0, 8.091, 9.78], [1.0, 7.529, 5.491], [8.424, 8.208, 6.951], [2.309, 10.698, 6.19]], "Sn": [[10.352, 0.882, 9.995], [4.851, 2.776, 7.92], [7.237, 0.735, 2.767], [8.907, 6.426, 6.075], [1.808, 0.755, 7.849], [5.611, 5.591, 6.173], [1.453, 6.485, 7.263], [3.945, 0.235, 5.028], [5.012, 7.977, 0.419], [4.459, 8.899, 7.7], [9.935, 0.875, 5.404], [2.622, 5.578, 1.831], [0.168, 6.676, 3.749], [10.932, 3.79, 6.376], [10.791, 0.932, 2.192], [1.076, 9.536, 4.989], [10.819, 4.031, 1.265], [7.667, 7.808, 2.978], [10.444, 7.128, 10.886], [5.816, 2.606, 0.073], [4.447, 8.032, 3.979]]}}, "structure_relaxed_by_dft": {"cubic_cell_side_angstrom": 10.972, "positions_angstrom": {"In": [[1.972, 9.26, 1.903], [10.004, 9.075, 8.065], [7.241, 7.466, 8.71], [8.291, 4.182, 3.796], [6.932, 9.561, 5.887], [4.557, 10.89, 10.511], [2.056, 8.771, 9.52], [4.377, 5.656, 9.547], [2.726, 2.122, 2.12], [8.793, 4.048, 8.948], [7.754, 5.498, 0.785], [3.153, 4.067, 4.608], [7.414, 0.751, 8.299], [8.246, 9.601, 0.268], [1.797, 3.623, 9.345], [6.525, 2.115, 5.505]], "O": [[7.818, 9.768, 2.394], [8.003, 0.406, 6.127], [8.959, 4.079, 1.901], [9.731, 5.221, 10.602], [8.042, 5.678, 7.914], [10.872, 3.774, 8.376], [8.844, 10.506, 9.243], [6.362, 6.66, 10.477], [4.168, 6.278, 4.954], [4.952, 1.094, 6.568], [4.173, 7.874, 9.458], [6.523, 7.979, 4.64], [6.863, 2.693, 7.488], [8.757, 7.524, 1.22], [1.253, 1.603, 9.633], [8.957, 2.01, 9.045], [7.397, 5.254, 5.398], [0.403, 1.718, 6.605], [1.684, 4.228, 0.451], [5.609, 8.133, 2.309], [0.46, 8.639, 3.224], [1.793, 4.609, 6.193], [7.112, 3.958, 10.499], [6.185, 9.511, 10.766], [7.146, 5.839, 2.734], [0.993, 8.299, 0.27], [10.056, 10.631, 0.678], [2.886, 2.478, 7.796], [4.282, 3.516, 9.964], [9.286, 2.836, 5.527], [4.372, 1.465, 0.971], [4.671, 9.349, 5.719], [9.229, 7.466, 4.284], [5.131, 4.778, 7.898], [3.694, 3.996, 2.497], [2.382, 5.549, 8.798], [3.492, 9.376, 0.473], [10.522, 5.809, 6.98], [5.925, 0.138, 4.206], [1.668, 5.287, 3.588], [7.099, 1.214, 0.863], [3.213, 1.878, 4.166], [5.687, 7.277, 7.271], [2.591, 8.149, 7.438], [0.23, 6.101, 1.679], [9.113, 1.023, 3.396], [10.332, 2.186, 0.543], [1.653, 0.357, 1.584], [3.936, 6.21, 0.51], [6.905, 2.608, 3.564], [6.321, 9.753, 7.943], [0.392, 7.521, 8.799], [4.961, 3.702, 5.627], [10.086, 5.089, 4.621], [0.571, 10.344, 8.809], [10.45, 9.976, 6.162], [5.659, 1.354, 9.408], [0.68, 2.766, 2.678], [0.435, 0.287, 4.089], [2.984, 7.435, 2.617], [3.371, 10.444, 8.751], [3.055, 9.704, 3.836], [8.983, 8.07, 9.765], [1.013, 7.515, 5.481], [8.403, 8.206, 6.934], [2.315, 10.68, 6.181]], "Sn": [[10.338, 0.874, 9.977], [4.85, 2.759, 7.922], [7.218, 0.722, 2.757], [8.882, 6.423, 6.072], [1.809, 0.754, 7.836], [5.604, 5.582, 6.157], [1.453, 6.47, 7.256], [3.944, 0.247, 5.014], [4.997, 7.963, 0.425], [4.449, 8.894, 7.683], [9.915, 0.871, 5.39], [2.613, 5.564, 1.829], [0.171, 6.659, 3.746], [10.919, 3.787, 6.351], [10.775, 0.926, 2.19], [1.083, 9.519, 4.979], [10.797, 4.016, 1.259], [7.652, 7.786, 2.974], [10.424, 7.109, 10.864], [5.801, 2.602, 0.089], [4.428, 8.018, 3.977]]}}, "run_times": ["melt and quench on the learned potential PET-MAD-S 1.6, 6 runs (100 to 103 atoms): 2,362 to 6,273 s each on 16 vCPUs (AMD EPYC, Intel Xeon).", "r²SCAN+rVV10 relaxation in VASP, 6 runs (100 to 103 atoms): 536 to 5,241 s each on 16 vCPUs (AMD EPYC, Intel Xeon).", "r²SCAN response to a field in VASP, 4 runs (100 to 103 atoms): 1,521 to 3,747 s each on 16 vCPUs (AMD EPYC, Intel Xeon).", "r²SCAN+rVV10 force constants in VASP, 4 runs (100 to 103 atoms): 758 to 1,248 s each on 16 vCPUs (AMD EPYC, Intel Xeon).", "r²SCAN+rVV10 elastic constants in VASP, 6 runs (100 to 103 atoms): 1,371 to 2,514 s each on 16 vCPUs (AMD EPYC, Intel Xeon).", "HSE06 levels in VASP, 4 runs (100 to 103 atoms): 265 to 656 s each on 16 vCPUs (AMD EPYC).", "r²SCAN optical spectrum in VASP, 4 runs (100 to 103 atoms): 1,161 to 2,258 s each on 16 vCPUs (AMD EPYC, Intel Xeon)."]}